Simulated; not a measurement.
{"formula": "Sr2NBr", "space_group": "R-3m", "property": "Bader charges", "method": {"name": "r²SCAN, with Bader's analysis of the density", "program": "our DFT code", "known_error": "In our tests on over 100 crystals, our DFT code's and VASP's mean charges of an element differed by 0.01 e in the median, and by about 0.3 e at most, in perchlorates, where our DFT code's match a calculation with all the electrons."}, "notes": ["A Bader charge is not an oxidation state: in a salt it's usually smaller, and in an alloy it also counts how the atoms share the space.", "Our own script averages the atoms' charges, and gives any maximum of the density on a bond between two like atoms of a non-metal or metalloid to those atoms.", "The remaining notes are on the crystal's structure and ground state.", "The gap in r²SCAN is typically 20 to 30% too narrow, by our tests."], "values": {"mean_charges_e": {"Sr": 1.43, "N": -2.02, "Br": -0.85}, "mean_basin_volumes_Å3": {"Sr": 19.2, "N": 23.2, "Br": 36.5}}, "structure": {"cell": {"a": 3.932, "c": 21.985}, "sites": [["Sr", "6c", 0, 0, 0.2728], ["N", "3a", 0, 0, 0], ["Br", "3b", 0, 0, 0.5]], "relaxed_in": "r²SCAN", "starting_structure": "a measured one from the Crystallography Open Database"}, "ground_state": {"method": "r²SCAN", "program": "our DFT code", "energy_above_hull_meV_per_atom": 0, "magnetic_order": "none"}, "run_times": {"this_property": ["Our DFT code, r²SCAN single point with Bader charges (4 atoms, 400 k-points): 5 s on 4 vCPUs (AMD EPYC)."]}}